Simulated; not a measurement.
{"material": "amorphous SiO₂/largely crystalline HfO₂ with an oxide layer of 50% Ce and 50% Ga", "family": "dipole layers between amorphous silica and largely crystalline hafnia", "design": {"dopant": "Ce", "codopant": "Ga", "share": 50}, "added_cations_1e14_per_cm2": {"Ce": 3.63, "Ga": 3.63}, "method": "Learned potentials made this structure. NEP89 quenched the two films, and PET-MAD relaxed them, and then, with every mass set to 25 u, melted the middle of the stack at 5000 K, held it at 3200 K for 4.5 ps, cooled it to 1400 K in 9 ps and then to 100 K, and relaxed it. r²SCAN at 500 eV (PAW, Γ point, dipole correction) then relaxed it for up to 12 steps, towards 0.12 eV/Å. Atoms tagged 0 stayed where the potentials put them, and those tagged 2 moved as one body. The undoped stacks' and crystalline oxides' values were calculated beforehand in the DFT code, with the same PAW files. A threshold shift is the vacuum step of a blank, which is the same stack with a layer of HfO₂, less this stack's.", "check_against_measurements": "This method missed its check: for six elements, differences between mean shifts were 0.32 V off, where 0.25 was allowed and predicting no change gives 0.44. That supports a large change's direction, and not its size. The other quantities are unchecked. No measured shift was compared for Ce. No measured shift was compared for Ga.", "limits": "There is no silicon channel, gate metal or fixed charge, and the layer was put at the interface by hand. The potentials have no explicit long-range electrostatics. PET-MAD's energies favour large dipoles more than r²SCAN's do, so it probably exaggerates differences between layers. The slab's free faces can set its gap. The melt's height is fixed by an assumed volume for each oxide, which the added thickness mostly repeats.", "note": "This is one small glass. Its step scatters from glass to glass by 0.6 to 1.2 V, depending on the layer, so only the mean of many is a prediction. A state's shares are as the DFT code divides it among the atoms, and another division would give other shares.", "zero_of_the_shifts": "The blank only adds HfO₂ to HfO₂, which should shift nothing, yet its vacuum step lies 0.26 ± 0.05 V from that of the stack with no layer, for an unknown cause. So the zero of these shifts is unsure by about that much, and those from the blank were mostly more negative than the measured ones. This layer's mean shift is negative from the blank and positive from the stack with no layer, so the calculation doesn't show which way it moves a threshold.", "threshold_shift_of_all_cells_V": {"mean": -0.253, "standard_error": 0.059, "cells": 126, "mean_from_the_stack_with_no_layer": 0.024}, "r2SCAN": {"vacuum_step_hafnia_less_silica_eV": -1.874, "slab_gap_eV": 0.873, "highest_filled_state_shares": {"O": 0.93, "Si": 0.05, "Hf": 0.0, "Ce": 0.02, "Ga": 0.0}, "lowest_empty_state_shares": {"O": 0.04, "Si": 0.0, "Hf": 0.0, "Ce": 0.96, "Ga": 0.0}, "threshold_shift_V": 0.05, "largest_force_left_eV_per_angstrom": 0.108, "dopants": {"Ce": {"effective_coordination_number": 4.41, "oxygen_bond_angstrom": 2.193, "share_of_its_oxygens_on_Si": 0.55, "share_of_its_oxygens_on_Hf": 0.5}, "Ga": {"effective_coordination_number": 3.89, "oxygen_bond_angstrom": 1.842, "share_of_its_oxygens_on_Si": 0.4, "share_of_its_oxygens_on_Hf": 0.73}}, "Si_O_Si_bridges": 37, "oxygens_on_one_Si": 22, "O_O_bonds": 0}, "structure_from_the_learned_potentials": {"cell_angstrom": [10.5, 10.5, 29.0], "elements": "O Si O O O O O O Si Si O O O Si O O O Si O O Si O O O Si Si O Si Si Si Si O O O O O O Si Si O Si O Si O O O O O Si Si O O O Si O O O Si O O Si O Si O O Si Si O O O O O Hf O O O Hf O O O O O O O O O Hf O Hf O O O O O O O Hf O O O O O Hf O Hf O O O Hf O Hf Hf Hf O O O Hf O Hf Hf O O O Hf Hf O Hf O Hf O O Hf O O O Hf O Hf Hf Hf O Hf O O O O O O Ce Ga O O Ga Ga Ce O O O O Ga O O Ce O Ce O", "tags": "1100001100011111010100011011000110001000100101011100010010010101011010002121112222112222121221221112211112122222121211112112212221221111121221111111111111111111111111", "positions_angstrom": [[9.473, 4.063, 12.081], [0.601, 1.372, 9.224], [7.84, 9.416, 5.616], [8.157, 5.403, 7.405], [1.144, 0.239, 5.863], [3.814, 4.537, 5.603], [6.026, 0.493, 12.723], [6.467, 0.883, 9.892], [5.002, 1.686, 6.138], [2.759, 5.348, 6.566], [5.724, 2.92, 5.392], [7.794, 4.559, 16.44], [7.29, 2.64, 11.713], [2.55, 0.215, 16.908], [7.09, 5.32, 11.767], [5.454, 7.582, 11.682], [7.448, 3.324, 8.914], [7.86, 4.032, 12.364], [1.737, 1.59, 7.985], [1.631, 0.991, 10.454], [8.158, 5.497, 5.778], [0.932, 2.723, 5.665], [3.029, 6.828, 5.984], [9.482, 4.97, 9.689], [8.723, 8.946, 11.198], [9.995, 9.21, 8.668], [7.556, 8.354, 10.29], [10.336, 3.982, 10.688], [6.322, 9.556, 6.182], [4.019, 7.942, 6.6], [8.679, 4.283, 8.456], [5.394, 5.722, 9.873], [8.434, 0.033, 11.517], [1.177, 5.092, 6.465], [6.14, 9.698, 7.8], [0.122, 8.522, 5.62], [4.896, 2.98, 9.968], [4.744, 5.787, 8.462], [5.435, 4.437, 5.847], [9.903, 0.354, 8.718], [5.661, 6.042, 11.462], [5.652, 0.36, 5.522], [0.051, 3.935, 6.243], [4.191, 9.927, 11.088], [9.838, 3.474, 7.637], [4.484, 5.097, 12.17], [8.956, 8.503, 7.656], [8.314, 9.179, 16.906], [9.75, 1.393, 14.347], [6.15, 2.261, 9.113], [4.578, 7.365, 8.037], [5.369, 8.294, 5.768], [9.338, 4.465, 5.289], [4.479, 10.493, 12.569], [8.583, 6.984, 5.378], [2.973, 9.179, 6.509], [10.215, 2.525, 9.963], [1.333, 9.26, 6.466], [5.412, 1.902, 7.684], [3.656, 0.676, 17.972], [9.041, 8.372, 6.034], [3.37, 1.249, 12.634], [1.845, 1.586, 6.365], [10.021, 8.768, 10.221], [5.596, 4.886, 7.409], [6.866, 3.74, 15.354], [7.462, 1.114, 12.257], [3.397, 1.702, 5.956], [1.435, 5.741, 19.371], [3.217, 5.222, 8.149], [0.969, 8.95, 8.023], [6.674, 5.241, 5.148], [6.653, 7.75, 23.425], [4.348, 4.285, 18.1], [0.109, 6.011, 23.799], [9.441, 5.966, 20.141], [7.798, 10.014, 18.635], [9.462, 2.46, 20.23], [2.551, 9.507, 23.846], [5.356, 9.499, 23.795], [2.87, 4.252, 22.022], [0.15, 4.263, 21.836], [4.245, 9.507, 20.242], [4.456, 2.568, 20.199], [2.552, 6.002, 23.84], [8.126, 0.753, 22.034], [6.652, 0.75, 23.422], [7.798, 9.504, 23.852], [0.314, 4.115, 19.693], [0.157, 0.754, 21.839], [8.996, 8.239, 12.627], [0.102, 2.515, 23.79], [2.876, 0.752, 22.031], [1.338, 9.528, 12.967], [5.407, 7.744, 21.837], [8.128, 7.757, 22.041], [10.268, 9.148, 16.687], [2.064, 6.934, 12.922], [7.587, 3.996, 13.944], [5.399, 4.249, 21.829], [2.546, 2.506, 23.841], [1.076, 10.443, 17.658], [4.899, 0.777, 19.475], [9.718, 9.511, 19.896], [1.562, 2.978, 15.023], [0.158, 7.768, 21.846], [0.548, 8.095, 15.131], [8.122, 4.258, 22.029], [3.99, 6.001, 22.312], [7.793, 2.504, 23.84], [9.24, 6.007, 22.325], [1.402, 4.256, 23.419], [4.02, 5.199, 16.422], [5.405, 0.746, 21.834], [10.047, 7.476, 17.825], [5.355, 5.995, 23.791], [5.577, 7.999, 19.762], [9.255, 0.961, 18.105], [0.208, 7.623, 19.731], [2.516, 8.314, 14.222], [5.351, 2.502, 23.788], [7.102, 9.12, 20.238], [9.914, 10.358, 14.921], [1.408, 7.757, 23.429], [1.403, 0.756, 23.424], [4.202, 6.172, 20.212], [3.992, 9.503, 22.318], [7.798, 6.0, 23.85], [9.236, 2.507, 22.316], [6.57, 6.288, 19.29], [0.108, 9.515, 23.81], [3.986, 2.503, 22.311], [1.962, 8.3, 19.327], [6.722, 1.206, 18.702], [2.921, 9.312, 16.143], [8.146, 2.664, 17.695], [9.671, 4.091, 18.07], [6.648, 4.251, 23.417], [0.173, 0.971, 19.596], [9.244, 9.507, 22.33], [2.876, 7.755, 22.034], [5.418, 4.408, 19.68], [3.784, 6.712, 14.878], [6.448, 6.903, 16.358], [7.152, 3.845, 18.936], [5.329, 4.214, 15.302], [1.431, 4.21, 10.86], [4.001, 6.969, 17.581], [8.232, 5.906, 18.017], [1.604, 0.654, 12.228], [5.839, 9.223, 18.073], [1.407, 2.474, 19.385], [3.158, 5.604, 13.367], [10.225, 8.93, 13.678], [5.28, 8.371, 16.117], [2.233, 4.445, 16.123], [2.534, 3.86, 13.464], [10.082, 2.514, 15.47], [2.365, 1.39, 15.792], [2.888, 6.77, 19.011], [7.075, 2.28, 16.05], [4.164, 9.431, 13.759], [5.721, 9.206, 9.822], [0.552, 1.707, 13.352], [3.312, 3.24, 11.242], [8.332, 1.383, 13.627]]}, "structure_after_r2SCAN": {"cell_angstrom": [10.5, 10.5, 29.0], "elements": "O Si O O O O O O Si Si O O O Si O O O Si O O Si O O O Si Si O Si Si Si Si O O O O O O Si Si O Si O Si O O O O O Si Si O O O Si O O O Si O O Si O Si O O Si Si O O O O O Hf O O O Hf O O O O O O O O O Hf O Hf O O O O O O O Hf O O O O O Hf O Hf O O O Hf O Hf Hf Hf O O O Hf O Hf Hf O O O Hf Hf O Hf O Hf O O Hf O O O Hf O Hf Hf Hf O Hf O O O O O O Ce Ga O O Ga Ga Ce O O O O Ga O O Ce O Ce O", "tags": "1100001100011111010100011011000110001000100101011100010010010101011010002121112222112222121221221112211112122222121211112112212221221111121221111111111111111111111111", "positions_angstrom": [[9.54, 4.097, 12.084], [0.62, 1.356, 9.228], [7.84, 9.416, 5.616], [8.157, 5.403, 7.405], [1.144, 0.239, 5.863], [3.814, 4.537, 5.603], [6.132, 0.558, 12.736], [6.484, 0.903, 9.896], [5.002, 1.686, 6.138], [2.759, 5.348, 6.566], [5.724, 2.92, 5.392], [7.966, 4.552, 16.454], [7.358, 2.688, 11.719], [2.758, 0.249, 16.962], [7.15, 5.356, 11.76], [5.436, 7.572, 11.685], [7.448, 3.324, 8.914], [7.929, 4.078, 12.367], [1.737, 1.59, 7.985], [1.666, 0.968, 10.445], [8.158, 5.497, 5.778], [0.932, 2.723, 5.665], [3.029, 6.828, 5.984], [9.492, 4.962, 9.688], [8.79, 8.999, 11.242], [9.995, 9.21, 8.668], [7.566, 8.406, 10.422], [10.369, 3.991, 10.677], [6.322, 9.556, 6.182], [4.019, 7.942, 6.6], [8.679, 4.283, 8.456], [5.414, 5.714, 9.866], [8.536, 0.101, 11.515], [1.177, 5.092, 6.465], [6.14, 9.698, 7.8], [0.122, 8.522, 5.62], [4.923, 3.003, 9.976], [4.744, 5.787, 8.462], [5.435, 4.437, 5.847], [9.903, 0.354, 8.718], [5.709, 6.048, 11.442], [5.652, 0.36, 5.522], [0.051, 3.935, 6.243], [4.239, 9.987, 11.142], [9.838, 3.474, 7.637], [4.557, 5.086, 12.177], [8.956, 8.503, 7.656], [8.403, 9.257, 16.917], [9.89, 1.456, 14.328], [6.158, 2.265, 9.102], [4.578, 7.365, 8.037], [5.369, 8.294, 5.768], [9.338, 4.465, 5.289], [4.582, 10.563, 12.6], [8.583, 6.984, 5.378], [2.973, 9.179, 6.509], [10.263, 2.525, 9.979], [1.333, 9.26, 6.466], [5.412, 1.902, 7.684], [3.853, 0.737, 18.026], [9.041, 8.372, 6.034], [3.463, 1.317, 12.66], [1.845, 1.586, 6.365], [10.047, 8.769, 10.223], [5.596, 4.886, 7.409], [7.014, 3.746, 15.383], [7.571, 1.172, 12.268], [3.397, 1.702, 5.956], [1.573, 5.775, 19.397], [3.217, 5.222, 8.149], [0.969, 8.95, 8.023], [6.674, 5.241, 5.148], [6.821, 7.781, 23.468], [4.486, 4.344, 18.159], [0.277, 6.042, 23.842], [9.603, 6.001, 20.173], [7.964, 10.04, 18.693], [9.615, 2.478, 20.255], [2.719, 9.539, 23.889], [5.524, 9.53, 23.838], [3.037, 4.283, 22.065], [0.318, 4.294, 21.878], [4.399, 9.536, 20.284], [4.646, 2.594, 20.239], [2.719, 6.033, 23.883], [8.293, 0.784, 22.077], [6.819, 0.782, 23.465], [7.965, 9.535, 23.894], [0.461, 4.143, 19.74], [0.324, 0.785, 21.881], [9.112, 8.331, 12.686], [0.269, 2.546, 23.832], [3.043, 0.784, 22.074], [1.487, 9.552, 13.026], [5.574, 7.775, 21.88], [8.296, 7.788, 22.084], [10.365, 9.279, 16.738], [2.187, 6.966, 13.054], [7.674, 4.049, 13.951], [5.567, 4.28, 21.872], [2.713, 2.538, 23.884], [1.282, 10.467, 17.695], [5.093, 0.801, 19.54], [9.863, 9.557, 19.963], [1.722, 2.988, 15.046], [0.326, 7.8, 21.889], [0.714, 8.214, 15.23], [8.29, 4.29, 22.072], [4.157, 6.032, 22.355], [7.96, 2.535, 23.883], [9.408, 6.038, 22.368], [1.57, 4.287, 23.461], [4.175, 5.225, 16.47], [5.572, 0.777, 21.877], [10.134, 7.591, 17.882], [5.522, 6.026, 23.834], [5.728, 8.025, 19.82], [9.454, 0.958, 18.11], [0.36, 7.661, 19.771], [2.668, 8.379, 14.301], [5.518, 2.533, 23.83], [7.252, 9.151, 20.289], [10.03, 10.428, 14.934], [1.575, 7.788, 23.472], [1.57, 0.787, 23.466], [4.351, 6.204, 20.25], [4.159, 9.534, 22.36], [7.965, 6.031, 23.892], [9.403, 2.539, 22.358], [6.742, 6.312, 19.378], [0.275, 9.546, 23.852], [4.154, 2.534, 22.354], [2.114, 8.321, 19.354], [6.921, 1.245, 18.763], [3.2, 9.347, 16.222], [8.308, 2.678, 17.731], [9.818, 4.115, 18.112], [6.815, 4.282, 23.46], [0.348, 1.004, 19.645], [9.412, 9.538, 22.372], [3.044, 7.786, 22.076], [5.573, 4.443, 19.727], [3.974, 6.748, 14.934], [6.64, 6.887, 16.497], [7.293, 3.892, 18.935], [5.472, 4.216, 15.374], [1.467, 4.236, 10.844], [4.175, 7.012, 17.621], [8.374, 5.924, 18.046], [1.728, 0.647, 12.217], [5.992, 9.266, 18.139], [1.564, 2.514, 19.442], [3.313, 5.646, 13.433], [10.373, 8.97, 13.732], [5.478, 8.386, 16.209], [2.396, 4.464, 16.125], [2.649, 3.903, 13.467], [10.24, 2.569, 15.459], [2.527, 1.399, 15.826], [3.04, 6.79, 19.045], [7.234, 2.283, 16.076], [4.289, 9.514, 13.801], [5.736, 9.236, 9.831], [0.694, 1.735, 13.336], [3.343, 3.28, 11.271], [8.462, 1.457, 13.622]]}, "run_times": ["melt and quench of 2 cells with the learned potential PET-MAD, 64 runs (166 atoms): 2,570 to 5,156 s each on 4 vCPUs (AMD EPYC, Intel Xeon).", "r²SCAN relaxation, 128 runs (166 atoms): 388 to 4,850 s each on 16 vCPUs (AMD EPYC, Intel Xeon).", "HSE06 single point, 4 runs (166 atoms): 879 to 1,239 s each on 16 vCPUs (AMD EPYC, Intel Xeon)."]}